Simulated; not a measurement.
{"material": "amorphous SiO₂/largely crystalline HfO₂ with an oxide layer of 50% Nb and 50% Zr", "family": "dipole layers between amorphous silica and largely crystalline hafnia", "design": {"dopant": "Nb", "codopant": "Zr", "share": 50}, "added_cations_1e14_per_cm2": {"Nb": 3.63, "Zr": 3.63}, "method": "Learned potentials made this structure. NEP89 quenched the two films, and PET-MAD relaxed them, and then, with every mass set to 25 u, melted the middle of the stack at 5000 K, held it at 3200 K for 4.5 ps, cooled it to 1400 K in 9 ps and then to 100 K, and relaxed it. r²SCAN at 500 eV (PAW, Γ point, dipole correction) then relaxed it for up to 12 steps, towards 0.12 eV/Å. Atoms tagged 0 stayed where the potentials put them, and those tagged 2 moved as one body. The undoped stacks' and crystalline oxides' values were calculated beforehand in the DFT code, with the same PAW files. A threshold shift is the vacuum step of a blank, which is the same stack with a layer of HfO₂, less this stack's.", "check_against_measurements": "This method missed its check: for six elements, differences between mean shifts were 0.32 V off, where 0.25 was allowed and predicting no change gives 0.44. That supports a large change's direction, and not its size. The other quantities are unchecked. No measured shift was compared for Nb. No measured shift was compared for Zr.", "limits": "There is no silicon channel, gate metal or fixed charge, and the layer was put at the interface by hand. The potentials have no explicit long-range electrostatics. PET-MAD's energies favour large dipoles more than r²SCAN's do, so it probably exaggerates differences between layers. The slab's free faces can set its gap. The melt's height is fixed by an assumed volume for each oxide, which the added thickness mostly repeats.", "note": "This is one small glass. Its step scatters from glass to glass by 0.6 to 1.2 V, depending on the layer, so only the mean of many is a prediction. A state's shares are as the DFT code divides it among the atoms, and another division would give other shares.", "zero_of_the_shifts": "The blank only adds HfO₂ to HfO₂, which should shift nothing, yet its vacuum step lies 0.26 ± 0.05 V from that of the stack with no layer, for an unknown cause. So the zero of these shifts is unsure by about that much, and those from the blank were mostly more negative than the measured ones. This layer's mean shift is negative from the blank and positive from the stack with no layer, so the calculation doesn't show which way it moves a threshold.", "threshold_shift_of_all_cells_V": {"mean": -0.132, "standard_error": 0.067, "cells": 126, "mean_from_the_stack_with_no_layer": 0.133}, "r2SCAN": {"vacuum_step_hafnia_less_silica_eV": -1.032, "slab_gap_eV": 3.275, "highest_filled_state_shares": {"O": 0.97, "Si": 0.0, "Hf": 0.02, "Nb": 0.0, "Zr": 0.01}, "lowest_empty_state_shares": {"O": 0.33, "Si": 0.02, "Hf": 0.02, "Nb": 0.6, "Zr": 0.03}, "threshold_shift_V": 0.016, "largest_force_left_eV_per_angstrom": 0.328, "dopants": {"Nb": {"effective_coordination_number": 4.9, "oxygen_bond_angstrom": 1.924, "share_of_its_oxygens_on_Si": 0.45, "share_of_its_oxygens_on_Hf": 0.3}, "Zr": {"effective_coordination_number": 4.88, "oxygen_bond_angstrom": 2.043, "share_of_its_oxygens_on_Si": 0.17, "share_of_its_oxygens_on_Hf": 0.56}}, "Si_O_Si_bridges": 41, "oxygens_on_one_Si": 14, "O_O_bonds": 0}, "structure_from_the_learned_potentials": {"cell_angstrom": [10.5, 10.5, 29.0], "elements": "O Si O O O Si Si Si Si O O Si O O O O Si O O O O O O Si O Si O O O O O Si O O O O Si O O Si O O Si O Si Si O O O Si Si Si Si O Si Si O Si O O O Si Si O O O O O O O O O O Hf O O O Hf Hf Hf O O O Hf O O O O Hf Hf Hf Hf O Hf Hf O O O O O Hf Hf O O O Hf Hf Hf O O O O O O O Hf O O O O O O O Hf O O Hf Hf Hf O O Hf O O O O Hf O O O O O O Hf O Nb O O O Zr O O O O Nb O O O Nb Nb Zr O Zr O O O O O O Zr", "tags": "10011101111111000001100011010111011110101011100001010001110100000111000122221112212121111111212211222121222122221112111221121212211122112211221211111111111111111111111111", "positions_angstrom": [[3.095, 10.255, 9.774], [4.524, 10.298, 5.684], [1.972, 4.996, 6.23], [0.615, 0.462, 10.948], [1.195, 2.667, 12.84], [5.032, 1.796, 11.351], [3.104, 3.962, 6.8], [1.572, 4.099, 12.195], [8.058, 7.04, 10.769], [1.115, 8.55, 9.996], [0.329, 5.093, 12.556], [1.797, 9.818, 10.71], [3.753, 1.292, 12.183], [7.527, 3.711, 10.567], [4.598, 0.019, 7.322], [3.506, 0.895, 5.021], [0.924, 6.164, 6.695], [7.426, 4.479, 6.077], [9.435, 8.549, 8.394], [2.775, 7.083, 12.375], [7.44, 8.553, 10.795], [1.912, 10.171, 6.626], [0.801, 6.593, 8.264], [9.848, 1.529, 6.028], [1.995, 3.977, 10.596], [5.373, 2.785, 19.342], [3.828, 8.836, 5.46], [8.786, 1.711, 11.736], [4.62, 3.964, 6.133], [0.091, 4.189, 18.302], [4.144, 5.438, 10.657], [0.023, 7.653, 9.21], [3.237, 8.404, 7.979], [6.186, 2.477, 12.305], [8.579, 2.594, 16.678], [5.192, 6.338, 12.951], [6.042, 9.387, 10.722], [7.57, 10.186, 7.277], [4.27, 8.356, 14.311], [2.565, 8.672, 6.504], [9.248, 9.768, 12.485], [9.697, 3.078, 6.435], [7.731, 2.919, 11.962], [8.093, 6.385, 12.247], [5.476, 7.914, 13.29], [2.15, 1.126, 5.904], [9.974, 0.565, 7.342], [9.91, 5.659, 6.311], [6.497, 2.114, 6.664], [3.473, 4.154, 9.87], [7.138, 0.727, 6.094], [9.463, 0.331, 11.238], [8.919, 4.444, 6.783], [8.658, 4.427, 8.402], [4.135, 9.626, 8.607], [7.318, 4.63, 9.279], [5.4, 8.956, 9.313], [3.82, 5.832, 12.197], [6.092, 4.233, 8.279], [2.14, 9.59, 12.33], [2.488, 2.455, 6.8], [8.942, 10.105, 8.16], [6.124, 3.7, 6.736], [1.508, 7.546, 6.021], [8.492, 1.073, 5.249], [7.14, 6.165, 9.762], [8.836, 0.118, 9.72], [9.605, 6.937, 10.317], [3.309, 4.565, 8.266], [6.03, 0.002, 5.148], [0.724, 1.404, 5.171], [4.429, 2.842, 10.206], [3.63, 2.826, 22.161], [5.38, 3.943, 22.442], [0.133, 5.353, 21.96], [5.373, 5.314, 23.911], [0.496, 9.615, 18.102], [7.164, 0.22, 19.741], [7.294, 6.025, 19.847], [7.133, 1.36, 23.552], [7.131, 0.103, 21.97], [6.857, 2.263, 18.78], [1.879, 0.063, 23.924], [1.506, 0.162, 16.711], [7.128, 8.077, 22.153], [5.476, 9.401, 20.268], [1.992, 6.938, 15.239], [1.776, 9.545, 20.431], [1.23, 5.691, 16.612], [3.463, 10.483, 19.844], [0.256, 5.741, 19.817], [1.996, 3.055, 18.464], [3.618, 5.354, 21.961], [8.771, 3.165, 18.733], [8.884, 3.941, 22.445], [8.877, 5.316, 23.912], [8.877, 8.532, 16.162], [4.223, 3.198, 18.252], [8.886, 0.064, 23.922], [5.381, 0.064, 23.925], [5.378, 9.194, 22.452], [3.428, 5.725, 19.891], [3.627, 0.102, 21.968], [7.373, 4.903, 18.147], [0.133, 2.826, 22.163], [3.624, 6.605, 23.546], [1.881, 3.944, 22.449], [0.144, 0.3, 19.817], [0.132, 0.104, 21.964], [0.126, 8.078, 22.156], [5.384, 2.506, 23.972], [1.873, 7.757, 23.976], [8.794, 4.43, 20.296], [5.211, 6.676, 19.584], [2.984, 1.327, 17.284], [3.632, 1.357, 23.552], [6.226, 10.163, 17.917], [9.15, 6.916, 19.934], [5.438, 4.101, 20.291], [1.883, 2.506, 23.979], [5.378, 7.754, 23.974], [6.906, 8.275, 13.949], [9.116, 1.695, 20.013], [7.125, 6.607, 23.541], [1.963, 4.133, 20.266], [7.123, 5.352, 21.956], [5.336, 8.357, 18.272], [8.878, 9.194, 22.448], [0.132, 1.355, 23.552], [1.948, 1.442, 19.741], [0.65, 1.215, 15.114], [9.237, 8.372, 18.212], [7.134, 2.828, 22.158], [8.874, 7.756, 23.973], [3.535, 9.254, 18.271], [10.35, 4.828, 15.295], [1.876, 9.194, 22.449], [3.626, 8.077, 22.162], [0.107, 6.805, 17.842], [0.429, 1.755, 17.692], [1.877, 5.314, 23.923], [8.882, 2.507, 23.979], [8.912, 9.508, 20.262], [0.126, 6.608, 23.546], [1.879, 3.625, 16.41], [2.462, 8.156, 13.932], [8.6, 0.028, 18.117], [5.018, 1.398, 20.061], [7.859, 5.741, 14.997], [2.172, 1.036, 13.357], [5.039, 4.266, 15.822], [5.893, 0.512, 10.73], [2.057, 9.768, 14.915], [5.706, 1.593, 16.098], [4.211, 2.595, 16.149], [8.25, 0.202, 14.872], [5.44, 7.141, 16.674], [7.337, 7.707, 18.553], [9.199, 5.571, 13.595], [8.664, 8.895, 14.279], [10.474, 2.874, 15.904], [1.875, 6.801, 20.241], [6.472, 5.541, 16.371], [9.906, 7.468, 13.925], [3.002, 4.605, 12.888], [3.368, 1.956, 14.675], [5.21, 8.833, 11.995], [2.595, 5.353, 18.078], [8.394, 3.84, 13.125], [7.506, 0.77, 16.589]]}, "structure_after_r2SCAN": {"cell_angstrom": [10.5, 10.5, 29.0], "elements": "O Si O O O Si Si Si Si O O Si O O O O Si O O O O O O Si O Si O O O O O Si O O O O Si O O Si O O Si O Si Si O O O Si Si Si Si O Si Si O Si O O O Si Si O O O O O O O O O O Hf O O O Hf Hf Hf O O O Hf O O O O Hf Hf Hf Hf O Hf Hf O O O O O Hf Hf O O O Hf Hf Hf O O O O O O O Hf O O O O O O O Hf O O Hf Hf Hf O O Hf O O O O Hf O O O O O O Hf O Nb O O O Zr O O O O Nb O O O Nb Nb Zr O Zr O O O O O O Zr", "tags": "10011101111111000001100011010111011110101011100001010001110100000111000122221112212121111111212211222121222122221112111221121212211122112211221211111111111111111111111111", "positions_angstrom": [[3.127, 10.352, 9.698], [4.524, 10.298, 5.684], [1.972, 4.996, 6.23], [0.701, 0.709, 10.687], [1.3, 2.986, 13.112], [5.19, 1.862, 11.248], [3.104, 3.962, 6.8], [1.674, 4.284, 12.177], [8.08, 7.102, 10.65], [1.112, 8.678, 9.918], [0.398, 5.252, 12.28], [1.788, 9.981, 10.562], [3.896, 1.381, 12.069], [7.466, 3.917, 10.578], [4.598, 0.019, 7.322], [3.506, 0.895, 5.021], [0.924, 6.164, 6.695], [7.426, 4.479, 6.077], [9.435, 8.549, 8.394], [3.044, 7.357, 12.073], [7.507, 8.633, 10.73], [1.912, 10.171, 6.626], [0.801, 6.593, 8.264], [9.848, 1.529, 6.028], [2.14, 3.896, 10.644], [5.74, 3.547, 18.858], [3.828, 8.836, 5.46], [8.941, 1.971, 11.531], [4.62, 3.964, 6.133], [0.427, 4.759, 17.849], [4.237, 5.468, 10.523], [0.055, 7.69, 9.194], [3.237, 8.404, 7.979], [6.317, 2.494, 12.255], [9.063, 3.037, 16.227], [5.404, 6.462, 12.66], [6.129, 9.492, 10.638], [7.57, 10.186, 7.277], [4.471, 8.246, 14.208], [2.565, 8.672, 6.504], [9.473, 10.026, 12.298], [9.697, 3.078, 6.435], [7.814, 3.075, 11.906], [8.031, 6.365, 12.068], [5.662, 8.008, 13.125], [2.15, 1.126, 5.904], [9.974, 0.565, 7.342], [9.91, 5.659, 6.311], [6.497, 2.114, 6.664], [3.562, 4.148, 9.837], [7.138, 0.727, 6.094], [9.579, 0.579, 11.066], [8.919, 4.444, 6.783], [8.658, 4.427, 8.402], [4.135, 9.626, 8.607], [7.31, 4.728, 9.229], [5.4, 8.961, 9.31], [3.968, 6.015, 12.014], [6.092, 4.233, 8.279], [2.102, 9.794, 12.184], [2.488, 2.455, 6.8], [8.942, 10.105, 8.16], [6.124, 3.7, 6.736], [1.508, 7.546, 6.021], [8.492, 1.073, 5.249], [7.188, 6.305, 9.559], [8.834, 0.202, 9.664], [9.656, 6.988, 10.309], [3.309, 4.565, 8.266], [6.03, 0.002, 5.148], [0.724, 1.404, 5.171], [4.571, 2.881, 10.111], [3.944, 3.607, 21.64], [5.694, 4.723, 21.921], [0.448, 6.133, 21.439], [5.688, 6.094, 23.39], [0.784, 10.153, 17.71], [7.488, 0.926, 19.201], [7.499, 6.73, 19.376], [7.447, 2.14, 23.031], [7.445, 0.884, 21.449], [7.157, 2.948, 18.23], [2.193, 0.844, 23.403], [2.153, 0.465, 16.525], [7.442, 8.857, 21.632], [5.698, 10.17, 19.733], [1.855, 7.39, 14.802], [2.168, 10.322, 19.882], [1.331, 6.101, 16.227], [3.819, 11.323, 19.313], [0.482, 6.407, 19.325], [2.315, 3.677, 18.117], [3.933, 6.134, 21.439], [9.03, 3.889, 18.185], [9.198, 4.722, 21.924], [9.191, 6.097, 23.391], [9.229, 8.983, 15.768], [4.583, 4.013, 17.795], [9.2, 0.844, 23.401], [5.695, 0.845, 23.404], [5.692, 9.975, 21.931], [3.612, 6.526, 19.372], [3.941, 0.883, 21.447], [7.604, 5.55, 17.7], [0.447, 3.607, 21.642], [3.938, 7.385, 23.025], [2.195, 4.724, 21.928], [0.491, 1.034, 19.31], [0.446, 0.885, 21.443], [0.441, 8.859, 21.635], [5.698, 3.287, 23.45], [2.187, 8.538, 23.454], [9.119, 5.129, 19.782], [5.432, 7.426, 19.127], [3.46, 1.915, 17.267], [3.946, 2.138, 23.031], [6.384, 10.914, 17.4], [9.386, 7.608, 19.494], [5.894, 4.871, 19.78], [2.197, 3.287, 23.458], [5.692, 8.535, 23.453], [7.089, 8.38, 13.751], [9.362, 2.362, 19.389], [7.44, 7.388, 23.02], [2.257, 4.924, 19.799], [7.437, 6.133, 21.435], [5.601, 9.068, 17.795], [9.193, 9.975, 21.927], [0.447, 2.136, 23.031], [2.23, 2.259, 19.526], [0.904, 1.206, 14.924], [9.51, 9.012, 17.842], [7.449, 3.608, 21.637], [9.188, 8.537, 23.452], [3.71, 9.934, 17.649], [10.568, 5.1, 14.943], [2.19, 9.975, 21.928], [3.94, 8.858, 21.64], [0.28, 7.335, 17.396], [0.937, 2.209, 17.337], [2.191, 6.095, 23.401], [9.196, 3.288, 23.458], [9.251, 10.252, 19.765], [0.44, 7.389, 23.024], [2.231, 4.051, 16.001], [2.714, 8.456, 13.621], [8.78, 0.553, 17.554], [5.365, 2.207, 19.644], [8.026, 5.964, 14.819], [2.343, 1.209, 13.272], [4.943, 4.941, 15.252], [6.026, 0.612, 10.559], [2.685, 10.09, 14.69], [6.051, 2.56, 15.716], [4.375, 3.25, 15.794], [8.107, 0.491, 14.422], [5.787, 7.728, 16.331], [7.557, 8.505, 18.215], [9.306, 5.749, 13.378], [8.789, 9.187, 13.987], [10.947, 3.09, 15.399], [2.067, 7.579, 19.68], [6.511, 5.988, 15.997], [9.835, 7.618, 13.522], [3.076, 4.906, 12.814], [3.537, 2.131, 14.586], [5.306, 9.068, 11.961], [2.832, 6.006, 17.57], [8.481, 3.954, 13.069], [7.706, 1.416, 16.065]]}, "run_times": ["melt and quench of 2 cells with the learned potential PET-MAD, 64 runs (170 atoms): 2,002 to 7,638 s each on 4 vCPUs (AMD EPYC, Intel Xeon).", "r²SCAN relaxation, 128 runs (170 atoms): 120 to 1,322 s each on 16 vCPUs (AMD EPYC, Intel Xeon).", "HSE06 single point, 4 runs (170 atoms): 693 to 792 s each on 16 vCPUs (AMD EPYC)."]}